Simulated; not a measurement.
{"subject": "Diffusion of one S adatom on Au(100)", "series": ["Adatoms on Au(100), in which the adatom changes", "S adatoms on metals' fcc (100) faces, in which the substrate's metal changes"], "substrate": "The cell has Au₈₀ and one adatom, in 11.60 × 11.60 Å at 90°, and is 23.7 Å high. It was cut from the fcc crystal (a = 4.101 Å in r²SCAN+rVV10), with close-packed rows along x, and its lowest 32 atoms are held. The clean slab was relaxed in each semilocal method, also from one random shake, which found nothing lower by over 0.02 eV. No other reconstruction was tried, whatever the real face does.", "method": {"r²SCAN+rVV10": "Plane-wave PAW in the DFT code, with a cutoff of 450 eV (the middle of a smooth one), 3 × 3 k-points centred on Γ, Gaussian smearing of 0.15 eV extrapolated to zero, and a dipole correction. Sites and saddles were run without spin, unless a test of each found a lower magnetic state. Each site and saddle is converged to 0.03 eV/Å on DFT's own forces, and each saddle's DFT curvature along its path is negative or nearly zero, unless a doubt says otherwise. Forces had an SCF tolerance of 1e-6 eV an atom, which is looser than the default. Each energy had the default, and the program's search for lower electronic states.", "PBEsol": "Converged in the same way at its own lattice constant (-0.4%), with a cutoff of 420 eV. Its points began at r²SCAN+rVV10's, and it had no search of its own for other sites or paths.", "RPBE": "Converged in the same way at its own lattice constant (+2.4%), with a cutoff of 420 eV. Its points began at r²SCAN+rVV10's, and it had no search of its own for other sites or paths.", "search": "The learned potential PET-MAD-S v1.6.0, corrected to this case's 8 r²SCAN+rVV10 points, proposed the structures. From 5 unlike places it found 1 site and traced 1 path between sites. Exchange with the surface's atoms isn't covered. Every energy here is DFT's, but which sites a saddle joins, and the stability of each point in other directions, rest on that corrected potential.", "left_out": "The energies have no zero-point or thermal part, and no spin–orbit coupling. The cell is neutral, and the surface has no defects but those named."}, "known_errors": ["Against 87 measured barriers on flat faces, mostly of metals, r²SCAN+rVV10's median error is 26% (0.08 eV), more often too high than too low, which misses our mark of 20%. Between cases that share an adatom or a substrate and differ by over 0.1 eV, it has the right order in 169 of 186 pairs, with a mean error of 47% of the mean difference. The measurements have errors too, and those of different laboratories sometimes differ severalfold. On the 67 that all three have, the median errors are 25% in r²SCAN+rVV10, 26% in PBEsol and 19% in RPBE.", "Against 26 measured adsorption energies of metal atoms, nearly all on metals, r²SCAN+rVV10's median error is 26% (0.53 eV; always guessing the measured median gives 15%), and it binds too strongly in 21. That misses our mark of 10%.", "A harder search from other starts, begun on another potential, was made for 24 random cases of this sort. It changed none of 31 barriers by over 0.03 eV, and 2 more had a value in only one of the searches. Rearranged structures are only met by chance, and it met one over 0.1 eV below the usual search's lowest in 1 of those cases. In one its lowest site was 1.6 eV (20%) higher.", "In 15 random cases on flat metals, two more layers with a finer k-mesh and more vacuum changed barriers by a mean of 0.01 eV (2% of their mean size) and at most 0.03 eV, and adsorption energies by a mean of 0.04 eV (1% or less of their mean size) and at most 0.14 eV. In 1 case the larger cell gave no barrier. In one more the two cells' lowest sites were unlike structures, 2.8 eV apart.", "In 11 random cases on flat metals, a wider cell changed barriers by a mean of 0.01 eV (3% of their mean size) and at most 0.07 eV, and adsorption energies by a mean of 0.04 eV (1% of their mean size) and at most 0.11 eV. In one more the two cells' lowest sites were unlike structures, 1.1 eV apart."], "meanings": "An adsorption energy is from the clean slab and the free atom, and is negative where the atom binds. A barrier for hopping is the highest saddle on the lowest route that was found from the adatom's lowest site to a copy of it, less that site's energy. A structure counts as rearranged, and not as a site, if an atom of the slab has left its place, or if the adatom lies over 2 Å below where it would touch the slab from above (by covalent radii).", "energies_eV": {"barrier for hopping, in the easiest direction": {"r²SCAN+rVV10": 0.443, "PBEsol": 0.51, "RPBE": 0.345}, "adsorption energy": {"r²SCAN+rVV10": -3.913, "PBEsol": -4.271, "RPBE": -3.236}}, "agreement_between_methods": ["The barrier for hopping spans 0.165 eV among these 3 methods, or 38% of their mean size.", "The adsorption energy spans 1.035 eV among these 3 methods, or 27% of their mean size.", "They agree on the sign of each energy that more than one of them gives."], "rates_per_second": {"about": "At 25, 100, 250 and 400 °C, for crossing one copy of that saddle from the site that its barrier counts from, by transition-state theory with no tunnelling or recrossing. Every method takes r²SCAN+rVV10's prefactors, which treat the adatom alone, on a held slab, as a quantum harmonic oscillator. The prefactors haven't been checked against measurements, and an error of 0.1 eV in a barrier changes a rate 49-fold at 25 °C and 5.6-fold at 400 °C.", "hopping, in the easiest direction": {"prefactor": "1.8e12, 1.8e12, 1.9e12, 1.9e12 (from vibrations of 4.6, 4.6 and 6.7 THz at the site, and 8.3 and 9.0 THz across the saddle)", "r²SCAN+rVV10": "5.8e4, 1.9e6, 1.0e8, 9.0e8", "PBEsol": "4.3e3, 2.4e5, 2.3e7, 2.8e8", "RPBE": "2.6e6, 4.0e7, 8.8e8, 4.9e9", "fastest_over_slowest": "6.2e2, 1.7e2, 39, 17"}}, "routes_in_r²SCAN+rVV10": {"barrier for hopping, in the easiest direction": "Routes of this height span the whole plane. On the corrected potential one of them has 1 move, of 2.9 Å, and advances by (0.0, -2.9) Å."}, "sites_and_saddles_in_r²SCAN+rVV10": {"lowest site": {"place": "a fourfold hollow", "nearest_neighbours_A": "1 Au at 2.50, 3 Au at 2.51", "height_over_the_clean_slab's_outermost_atom_A": 1.35, "most_displaced_atom_of_the_slab": "Au, by 0.12 Å", "adatom's_Bader_charge_e": -0.37, "adatom's_Hirshfeld_moment_muB": 0.0, "change_in_the_work_function_eV": 0.08, "atoms_around_the_adatom_A": "S 0.00 0.00 0.00; Au 1.52 -1.52 -1.28; Au -1.52 1.52 -1.28; Au -1.52 -1.52 -1.28; Au 1.52 1.53 -1.28; Au 0.00 0.00 -3.45"}, "saddle of the hop": {"energy_over_the_lowest_site_eV": 0.443, "place": "a bridge", "nearest_neighbours_A": "2 Au at 2.31", "height_over_the_clean_slab's_outermost_atom_A": 1.74, "most_displaced_atom_of_the_slab": "Au, by 0.25 Å", "adatom's_Bader_charge_e": -0.34, "adatom's_Hirshfeld_moment_muB": 0.0, "change_in_the_work_function_eV": 0.24, "adatom's_rough_share_of_the_motion_along_the_path": 0.9, "atoms_around_the_adatom_A": "S 0.00 0.00 0.00; Au -1.66 0.01 -1.61; Au 1.65 -0.01 -1.62; Au -1.46 -2.95 -1.74; Au 1.46 -2.96 -1.74; Au 1.46 2.96 -1.74; Au -1.46 2.96 -1.74; Au 0.00 -1.42 -3.72; Au 0.00 1.42 -3.72"}}, "clean_surface": {"work_function_eV": {"r²SCAN+rVV10": 5.12, "PBEsol": 5.16, "RPBE": 4.89}, "top_layer's_d_band_centre_from_the_Fermi_level_eV": {"r²SCAN+rVV10": {"Au": -3.55}}}, "free_atom": {"moment_muB": {"r²SCAN+rVV10": 2.0, "PBEsol": 2.0, "RPBE": 2.0}}, "run_times": ["r²SCAN+rVV10 relaxation of a bulk metal in the DFT code (1 atoms): 8 s on 8 vCPUs (AMD EPYC).", "r²SCAN+rVV10 relaxation of a clean slab (80 atoms): 464 s on 16 vCPUs (AMD EPYC).", "search for sites and paths on the learned potential PET-MAD-S v1.6.0 (81 atoms): 60 s on 8 vCPUs (Intel Xeon).", "r²SCAN+rVV10 single points that steer the search in the DFT code (81 atoms): 17 s on one H100.", "search for sites and paths on the learned potential PET-MAD-S v1.6.0, corrected to the DFT points so far, 2 runs (81 atoms): 144 to 172 s each on 8 vCPUs (AMD EPYC, Intel Xeon).", "r²SCAN+rVV10 points that settle a minimum, and its search for lower states, in the DFT code (81 atoms): 51 s on one H100.", "r²SCAN+rVV10 points that settle a saddle, and its search for lower states, in the DFT code (81 atoms): 52 s on one H100.", "r²SCAN+rVV10 single point of a clean slab, with the search for lower states, in the DFT code (80 atoms): 709 s on 16 vCPUs (Intel Xeon).", "r²SCAN+rVV10 states of a free atom in the DFT code (1 atoms): 236 s on 8 vCPUs (AMD EPYC).", "r²SCAN+rVV10 single points for the adatom's vibrations in the DFT code, 2 runs (81 atoms): 23 to 24 s each on one H100.", "PBEsol relaxation of a bulk metal in the DFT code (1 atoms): 7 s on 8 vCPUs (AMD EPYC).", "PBEsol relaxation of a clean slab, 2 runs (80 atoms): 29 to 380 s each on 16 vCPUs (AMD EPYC, Intel Xeon).", "PBEsol single point of a clean slab, with the search for lower states, in the DFT code (80 atoms): 315 s on 16 vCPUs (Intel Xeon).", "PBEsol states of a free atom in the DFT code (1 atoms): 37 s on 8 vCPUs (AMD EPYC).", "PBEsol points that settle a minimum, and its search for lower states, in the DFT code (81 atoms): 27 s on one H100.", "PBEsol points that settle a saddle, and its search for lower states, in the DFT code (81 atoms): 35 s on one H100.", "RPBE relaxation of a bulk metal in the DFT code (1 atoms): 7 s on 8 vCPUs (AMD EPYC).", "RPBE relaxation of a clean slab, 2 runs (80 atoms): 28 to 1,158 s each on 16 vCPUs (AMD EPYC, Intel Xeon).", "RPBE single point of a clean slab, with the search for lower states, in the DFT code (80 atoms): 595 s on 16 vCPUs (Intel Xeon).", "RPBE states of a free atom in the DFT code (1 atoms): 31 s on 8 vCPUs (AMD EPYC).", "RPBE points that settle a minimum, and its search for lower states, in the DFT code (81 atoms): 33 s on one H100.", "RPBE points that settle a saddle, and its search for lower states, in the DFT code (81 atoms): 37 s on one H100."]}